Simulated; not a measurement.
{"formula": "C28H36S2", "space_group": "P-1", "property": "spin–orbit splittings at the band edges", "method": {"name": "r²SCAN with spin–orbit coupling", "program": "dft", "known_error": "In our tests on 11 semiconductors with no atom heavier than tellurium, r²SCAN's split-off energies were typically 5% under the measured ones (in Carrier and Wei, arXiv:cond-mat/0403409), while its gaps are usually too narrow, and its spin splittings have had only one test against measurement (Sakano et al., arXiv:1205.3005)."}, "notes": ["The bands, and so the gap, were made self-consistent with spin–orbit coupling, with no atom moved.", "The crystal has an inversion, which with time reversal keeps every level twofold, so no band's spins are split.", "Coordinates of k are in the reciprocal axes of the conventional cell.", "The remaining notes are on the crystal's structure and ground state.", "In a crystal of molecules, the gap in r²SCAN+rVV10 was typically 35 to 45% narrower than by G₀W₀ in our tests."], "structure": {"cell": {"a": 6.567, "b": 9.142, "c": 10.194, "alpha": 76.42, "beta": 76.09, "gamma": 71.35}, "sites": [["C", "2i", 0.009, 0.2128, 0.0318], ["C", "2i", 0.0296, 0.7832, 0.506], ["C", "2i", 0.0788, 0.4555, 0.0423], ["C", "2i", 0.1199, 0.2904, 0.0767], ["C", "2i", 0.1324, 0.615, 0.5694], ["C", "2i", 0.1469, 0.7003, 0.0506], ["C", "2i", 0.1448, 0.2013, 0.5755], ["C", "2i", 0.1919, 0.537, 0.0897], ["C", "2i", 0.2364, 0.0336, 0.645], ["C", "2i", 0.3077, 0.6003, 0.65], ["C", "2i", 0.3533, 0.4761, 0.1755], ["C", "2i", 0.3956, 0.0179, 0.7375], ["C", "2i", 0.4021, 0.4317, 0.7165], ["C", "2i", 0.43, 0.5874, 0.2001], ["H", "2i", 0.0047, 0.5658, 0.6375], ["H", "2i", 0.0407, 0.1448, 0.4131], ["H", "2i", 0.0414, 0.0867, 0.0604], ["H", "2i", 0.075, 0.277, 0.6536], ["H", "2i", 0.0997, 0.9893, 0.7057], ["H", "2i", 0.1575, 0.8326, 0.4378], ["H", "2i", 0.2019, 0.5434, 0.4882], ["H", "2i", 0.2407, 0.2239, 0.1403], ["H", "2i", 0.2382, 0.674, 0.7294], ["H", "2i", 0.2778, 0.2451, 0.5074], ["H", "2i", 0.2691, 0.386, 0.7818], ["H", "2i", 0.3157, 0.9586, 0.567], ["H", "2i", 0.3217, 0.0947, 0.8141], ["H", "2i", 0.4123, 0.3534, 0.2178], ["H", "2i", 0.4394, 0.6454, 0.5821], ["H", "2i", 0.4442, 0.8982, 0.7932], ["H", "2i", 0.4732, 0.3574, 0.6374], ["H", "2i", 0.4562, 0.9516, 0.3212], ["S", "2i", 0.3069, 0.7728, 0.1169]], "relaxed_in": "r²SCAN+rVV10", "starting_structure": "a measured one from the Crystallography Open Database"}, "values": {"r²SCAN_gap_without_the_coupling_eV": 2.78, "r²SCAN_gap_with_the_coupling_eV": 2.78, "valence_top_at": "zone-boundary point k = (0.5, 0, 0.5)", "conduction_bottom_at": "zone-boundary point k = (0.5, 0.5, 0.5)", "valence_spin_splitting_meV": 0, "valence_spin_splitting_coefficient_α_eV_Å": 0, "conduction_spin_splitting_meV": 0, "conduction_spin_splitting_coefficient_α_eV_Å": 0}, "ground_state": {"method": "r²SCAN+rVV10", "program": "dft", "energy_above_hull_meV_per_atom": 76, "magnetic_order": "none"}, "notes_on_the_results": {"notes": ["Without the coupling, neither edge is a threefold level that lies clear of the other bands, so no split-off energy is given."]}, "run_times": {"this_property": ["r²SCAN single point, 2 runs (66 atoms): 7 s (18 k-points) and 17 s (72 k-points) on 16 vCPUs (AMD EPYC).", "r²SCAN single point with band energies, 2 runs (66 atoms, 18 k-points): 11 s (bands at 33 k-points) and 36 s (bands at 103 k-points) on 16 vCPUs.", "r²SCAN+SOC single point with band energies (66 atoms, 18 k-points, with a search for the band edges over many further k-points): 21 s on 16 vCPUs (AMD EPYC).", "Together these used 25 vCPU-minutes."]}}